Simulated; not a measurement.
{"material": "HfO2 with Ba on 9.38% of the cation sites and compensating vacancies on 4.69% of the O sites, stress-free", "series": ["Fluorite oxides with 3 Ba on cation sites and 3 anion vacancies, in a cell of 32 formula units, stress-free: the host changes", "HfO2 with 3 X on cation sites and 3 anion vacancies, in a cell of 32 formula units, stress-free: the element X changes", "HfO2 with n Ba on cation sites and n anion vacancies, in a cell of 32 formula units, stress-free: the number n changes"], "method": "Plane-wave PAW DFT in our DFT code, with static nuclei, in a neutral periodic cell of 32 formula units, Hf29Ba3O61. Structures were searched with the learned potential PET-MAD, which also proposed the steps, and relaxed on r²SCAN+rVV10's forces at the k-point (¼, ¼, ¼). Values in r²SCAN, PBEsol and LDA are each relaxed again in that functional, on its own lattice, and HSE06's are single points on the r²SCAN+rVV10 structures. Energies, gaps and charges are taken on four k-points that include Γ, after a search for lower electronic states, which also tries spin in the main method, and in the others if the gap is narrow. A gap is between the last filled and the first empty level there, a defect's included. The smooth cutoff is centred at 570 eV, or 510 eV in HSE06. The cell's edges are free and its angles held, but for the monoclinic phase's own. The polar phase's long axis is a, its polar and spacer layers alternate along b, and its polar axis is c. Space groups are those of the pure oxides. Each phase was tested for a plateau by relaxing its atoms further, towards 0.001 eV/Å, and then its cell if they moved, and any fall of over 0.5 meV per formula unit was kept. The cations are in one fixed quasi-random arrangement. Coordinations are Hoppe's effective ones, with their weighted bond lengths. PET-MAD tried each compensating vacancy or guest anion on each site in turn, separately in each stress-free phase. With several such vacancies that reaches only a few of their arrangements, so a phase's lowest one may lie several to tens of meV per formula unit under the one that is given. The search for the tetragonal phase leans against forms in which Hf and Zr lose their eighth bond, and of two searches for a sevenfold phase, one that keeps it whole is preferred to one that half collapses. Two cells' levels are lined up by the mean electrostatic potential at their O atoms. There is no vibrational, surface or interface energy.", "known_errors": ["The checks against measurements give mean differences, for r²SCAN+rVV10 unless another method is named. Our marks were set beforehand. A value's is in brackets, and changes between compositions or stresses have to be within 50% of their size, with 80% going the right way.", "The polar phase's lattice constants, against measured ones of HfO2 with Ce, Y or Zr and of ZrO2: 0.6% off on 16 values (mark 1%). This met our marks.", "The HSE06 gap, against a film of Hf0.5Zr0.5O2: 6% too high on 1 value (mark 10%). This met our marks.", "The tetragonal phase's energy over the monoclinic's at 0 K, against the heats of that change in hot HfO2 and ZrO2: 28% too high on 2 values (mark 30%); the change is 98% off. This missed our marks.", "Whether the dopants with which one lab found a high remanent polarisation (Y, La, Sr, Ba, Nd, Sm and Er) favour polar over monoclinic HfO2, at 6.25%, more than those with a low one (Al, Ga, In, Mg, Co and Ni): 42 of 42 pairs go the right way. This met our marks. The order within either group wasn't tested.", "Which way HfO2's phases move with more Y, Sr, Ba, Mg or Ce, against experiment: 5 of 6 go the right way. This met our marks. The wrong one is Mg's.", "Other dopants weren't checked, nor the effects of vacancies or strain.", "VASP's r²SCAN+rVV10 differs by 6% on 23 energies (of 36 meV per formula unit on average).", "In undoped crystals, on 33 energies (of 47 meV per formula unit on average), the differences from the RPA are 6% for r²SCAN+rVV10, 33% for r²SCAN, 13% for PBEsol, 35% for LDA and 50% for HSE06.", "A doped cell's stress-free phases are searched twice, the second time harder. So a lower form may remain.", "Another quasi-random arrangement of the dopants changed 84 energies between phases by 24% on average, and 28 meV per formula unit at most."], "doubts": ["Some of these results are doubtful; see the notes after them."], "energy_over_the_polar_phase_meV_per_formula_unit": {"monoclinic (P2₁/c)": {"r²SCAN+rVV10": -46.1, "r²SCAN": -60.8, "PBEsol": -56.0, "LDA": -44.6, "HSE06": -68.2, "methods_agree_on_the_sign": "yes"}, "antipolar orthorhombic (Pbca)": {"r²SCAN+rVV10": -40.6, "r²SCAN": -39.5, "PBEsol": -37.7, "LDA": -37.9, "HSE06": -38.6, "methods_agree_on_the_sign": "yes"}, "tetragonal (P4₂/nmc)": {"r²SCAN+rVV10": -66.8, "r²SCAN": -67.7, "PBEsol": -67.4, "LDA": -72.0, "HSE06": -75.3, "methods_agree_on_the_sign": "yes"}, "non-polar orthorhombic (Pbcn)": {"r²SCAN+rVV10": -0.1, "r²SCAN": -20.5, "HSE06": -26.8, "methods_agree_on_the_sign": "too close to tell among these, but there is no value in PBEsol and LDA"}}, "lowest_of_these": {"r²SCAN+rVV10": "tetragonal", "r²SCAN": "tetragonal", "PBEsol": "tetragonal", "LDA": "tetragonal", "HSE06": "tetragonal"}, "r²SCAN+rVV10_over_the_polar_phase_in_two_other_quasi_random_arrangements_searched_once_meV_per_formula_unit": [{"monoclinic": -17.5, "antipolar": -44.2, "tetragonal": -76.2}, {"monoclinic": 0.5, "antipolar": -20.3, "tetragonal": -53.2}], "changes": {"from": "HfO2, stress-free", "the monoclinic (P2₁/c) phase's energy over the polar phase's, in meV per formula unit": {"r²SCAN+rVV10": -1.9, "r²SCAN": 0.9, "PBEsol": 4.8, "LDA": 5.0, "HSE06": 1.1, "methods_agree_on_the_sign": "too close to tell"}, "the antipolar orthorhombic (Pbca) phase's energy over the polar phase's, in meV per formula unit": {"r²SCAN+rVV10": -20.8, "r²SCAN": -23.5, "PBEsol": -21.0, "LDA": -19.3, "HSE06": -25.2, "methods_agree_on_the_sign": "yes"}, "the tetragonal (P4₂/nmc) phase's energy over the polar phase's, in meV per formula unit": {"r²SCAN+rVV10": -148.1, "r²SCAN": -150.4, "PBEsol": -142.7, "LDA": -140.3, "HSE06": -152.5, "methods_agree_on_the_sign": "yes"}, "the non-polar orthorhombic (Pbcn) phase's energy over the polar phase's, in meV per formula unit": {"r²SCAN+rVV10": -66.0, "r²SCAN": -40.9, "HSE06": -22.7, "methods_agree_on_the_sign": "yes among these, but there is no value in PBEsol and LDA"}, "the polar phase's gap, in eV": {"r²SCAN+rVV10": -1.01, "r²SCAN": -0.96, "PBEsol": -0.85, "LDA": -0.87, "HSE06": -1.08, "methods_agree_on_the_sign": "yes"}, "the polar phase's last filled and first empty levels, in eV": {"HSE06": [0.2, -0.88]}}, "phases": {"polar orthorhombic (Pca2₁)": {"search": "PET-MAD relaxed 491 starts, of which 154 kept this phase, and r²SCAN+rVV10 refined 10.", "r²SCAN+rVV10": {"a_b_c_A": [5.281, 5.05, 5.133], "volume_per_cation_site_A3": 34.22, "by_element": {"Ba": {"coordination": 6.1, "bond_A": 2.547, "bader_charge_e": 1.52}, "Hf": {"coordination": 6.4, "bond_A": 2.125, "bader_charge_e": 2.71}, "O": {"coordination": 3.2, "bond_A": 2.13, "bader_charge_e": -1.36}}, "mean_anion_shifts_from_fluorite_A": {"tetragonal_along_a": 0.344, "polar_along_c": 0.283, "antipolar_along_c": 0.301}, "rms_shift_from_the_pure_phase_A": 0.22}, "r²SCAN": {"a_b_c_A": [5.299, 5.067, 5.154]}, "PBEsol": {"a_b_c_A": [5.275, 5.053, 5.133]}, "LDA": {"a_b_c_A": [5.226, 5.008, 5.084]}, "gap_eV": {"r²SCAN+rVV10": 3.97, "r²SCAN": 4.02, "PBEsol": 3.53, "LDA": 3.5, "HSE06": 5.06}, "lowest_sites_found": [{"what": "anion vacancy", "bonded_sites": ["Ba", "Hf", "Hf"], "nearest_dopant_A": 2.0, "nearest_vacancy_A": 2.8}, {"what": "anion vacancy", "bonded_sites": ["Ba", "Ba", "Hf", "Hf"], "nearest_dopant_A": 2.2, "nearest_vacancy_A": 2.8}, {"what": "anion vacancy", "bonded_sites": ["Ba", "Hf", "Hf"], "nearest_dopant_A": 2.0, "nearest_vacancy_A": 6.9}]}, "monoclinic (P2₁/c)": {"search": "PET-MAD relaxed 435 starts, of which 203 kept this phase, and r²SCAN+rVV10 refined 8.", "r²SCAN+rVV10": {"a_b_c_A": [5.322, 5.109, 5.233], "angles_deg": [90.0, 90.0, 97.9], "volume_per_cation_site_A3": 35.23, "by_element": {"Ba": {"coordination": 6.2, "bond_A": 2.564, "bader_charge_e": 1.54}, "Hf": {"coordination": 6.3, "bond_A": 2.118, "bader_charge_e": 2.71}, "O": {"coordination": 3.2, "bond_A": 2.122, "bader_charge_e": -1.36}}}, "r²SCAN": {"a_b_c_A": [5.356, 5.138, 5.233], "angles_deg": [90.0, 90.0, 98.1]}, "PBEsol": {"a_b_c_A": [5.328, 5.118, 5.225], "angles_deg": [90.0, 90.0, 98.2]}, "LDA": {"a_b_c_A": [5.267, 5.064, 5.191], "angles_deg": [90.0, 90.0, 98.1]}, "gap_eV": {"r²SCAN+rVV10": 3.82, "r²SCAN": 3.9, "PBEsol": 3.35, "LDA": 3.28, "HSE06": 4.89}, "last_filled_and_first_empty_levels'_shifts_from_the_polar_phase_eV": {"HSE06": [-0.01, -0.17]}, "lowest_sites_found": [{"what": "anion vacancy", "bonded_sites": ["Ba", "Hf", "Hf"], "nearest_dopant_A": 2.1, "nearest_vacancy_A": 5.1}, {"what": "anion vacancy", "bonded_sites": ["Ba", "Hf", "Hf"], "nearest_dopant_A": 2.0, "nearest_vacancy_A": 5.1}, {"what": "anion vacancy", "bonded_sites": ["Ba", "Hf", "Hf"], "nearest_dopant_A": 2.1, "nearest_vacancy_A": 6.3}]}, "antipolar orthorhombic (Pbca)": {"search": "PET-MAD relaxed 451 starts, of which 203 kept this phase, and r²SCAN+rVV10 refined 10.", "r²SCAN+rVV10": {"a_b_c_A": [5.275, 5.032, 5.144], "volume_per_cation_site_A3": 34.14, "by_element": {"Ba": {"coordination": 6.6, "bond_A": 2.581, "bader_charge_e": 1.54}, "Hf": {"coordination": 6.4, "bond_A": 2.124, "bader_charge_e": 2.71}, "O": {"coordination": 3.2, "bond_A": 2.128, "bader_charge_e": -1.36}}}, "r²SCAN": {"a_b_c_A": [5.288, 5.053, 5.161]}, "PBEsol": {"a_b_c_A": [5.269, 5.036, 5.141]}, "LDA": {"a_b_c_A": [5.224, 4.988, 5.093]}, "gap_eV": {"r²SCAN+rVV10": 4.25, "r²SCAN": 4.3, "PBEsol": 3.75, "LDA": 3.7, "HSE06": 5.35}, "last_filled_and_first_empty_levels'_shifts_from_the_polar_phase_eV": {"HSE06": [0.01, 0.3]}, "lowest_sites_found": [{"what": "anion vacancy", "bonded_sites": ["Ba", "Hf", "Hf"], "nearest_dopant_A": 2.0, "nearest_vacancy_A": 6.4}, {"what": "anion vacancy", "bonded_sites": ["Ba", "Hf", "Hf", "Hf"], "nearest_dopant_A": 2.2, "nearest_vacancy_A": 5.9}, {"what": "anion vacancy", "bonded_sites": ["Ba", "Hf", "Hf"], "nearest_dopant_A": 2.0, "nearest_vacancy_A": 5.9}]}, "tetragonal (P4₂/nmc)": {"search": "PET-MAD relaxed 531 starts, of which 116 kept this phase, and r²SCAN+rVV10 refined 10.", "r²SCAN+rVV10": {"a_b_c_A": [5.15, 5.137, 5.177], "volume_per_cation_site_A3": 34.24, "by_element": {"Ba": {"coordination": 7.6, "bond_A": 2.608, "bader_charge_e": 1.54}, "Hf": {"coordination": 6.5, "bond_A": 2.13, "bader_charge_e": 2.72}, "O": {"coordination": 3.2, "bond_A": 2.136, "bader_charge_e": -1.37}}, "rms_shift_from_the_pure_phase_A": 0.41, "share_of_Hf_and_Zr_with_eight_bonds_of_those_that_vacancies_allow": 0.33}, "r²SCAN": {"a_b_c_A": [5.168, 5.15, 5.2]}, "PBEsol": {"a_b_c_A": [5.147, 5.134, 5.17]}, "LDA": {"a_b_c_A": [5.099, 5.092, 5.117]}, "gap_eV": {"r²SCAN+rVV10": 4.65, "r²SCAN": 4.68, "PBEsol": 4.12, "LDA": 4.07, "HSE06": 5.81}, "last_filled_and_first_empty_levels'_shifts_from_the_polar_phase_eV": {"HSE06": [-0.18, 0.57]}, "lowest_sites_found": [{"what": "anion vacancy", "bonded_sites": ["Ba", "Hf", "Hf", "Hf"], "nearest_dopant_A": 2.1, "nearest_vacancy_A": 5.8}, {"what": "anion vacancy", "bonded_sites": ["Hf", "Hf", "Hf", "Hf"], "nearest_dopant_A": 4.2, "nearest_vacancy_A": 5.8}, {"what": "anion vacancy", "bonded_sites": ["Ba", "Hf", "Hf", "Hf"], "nearest_dopant_A": 2.1, "nearest_vacancy_A": 6.5}]}, "non-polar orthorhombic (Pbcn)": {"search": "PET-MAD relaxed 475 starts, of which 192 kept this phase, and r²SCAN+rVV10 refined 7.", "r²SCAN+rVV10": {"a_b_c_A": [5.448, 5.053, 5.17], "volume_per_cation_site_A3": 35.58, "by_element": {"Ba": {"coordination": 6.9, "bond_A": 2.618, "bader_charge_e": 1.55}, "Hf": {"coordination": 5.8, "bond_A": 2.094, "bader_charge_e": 2.71}, "O": {"coordination": 2.9, "bond_A": 2.1, "bader_charge_e": -1.37}}}, "r²SCAN": {"a_b_c_A": [5.52, 5.051, 5.198]}, "gap_eV": {"r²SCAN+rVV10": 4.36, "r²SCAN": 4.43, "HSE06": 5.45}, "last_filled_and_first_empty_levels'_shifts_from_the_polar_phase_eV": {"HSE06": [-0.12, 0.27]}, "lowest_sites_found": [{"what": "anion vacancy", "bonded_sites": ["Ba", "Hf", "Hf"], "nearest_dopant_A": 2.0, "nearest_vacancy_A": 5.0}, {"what": "anion vacancy", "bonded_sites": ["Ba", "Hf", "Hf"], "nearest_dopant_A": 2.0, "nearest_vacancy_A": 5.3}, {"what": "anion vacancy", "bonded_sites": ["Ba", "Hf", "Hf"], "nearest_dopant_A": 2.0, "nearest_vacancy_A": 5.0}]}}, "r²SCAN+rVV10_structure_of_the_polar_phase": {"cell_A": [[10.561, 0.0, 0.0], [0.0, 10.099, 0.0], [0.0, 0.0, 10.267]], "fractional_positions": {"Ba": "0.9954 0.9653 0.9989; 0.2508 0.5193 0.2533; 0.4885 0.4779 0.4912", "Hf": "0.0151 0.0088 0.4861; 0.9872 0.2452 0.2415; 0.9828 0.2435 0.7528; 0.0183 0.5198 0.0026; 0.0239 0.5047 0.5032; 0.9837 0.7421 0.2631; 0.9863 0.7287 0.7312; 0.2355 0.0180 0.2538; 0.2352 0.0194 0.7567; 0.2635 0.2403 0.0004; 0.2495 0.2277 0.5118; 0.2353 0.5084 0.7531; 0.2752 0.7462 0.9999; 0.2456 0.7779 0.5392; 0.5239 0.0077 0.9871; 0.5195 0.0094 0.4991; 0.4903 0.2254 0.2232; 0.4853 0.2407 0.7553; 0.5163 0.5083 0.0003; 0.4963 0.7633 0.2469; 0.4896 0.7396 0.7471; 0.7409 0.0180 0.2457; 0.7389 0.0138 0.7420; 0.7725 0.2497 0.9985; 0.7755 0.2441 0.4981; 0.7357 0.5075 0.2532; 0.7343 0.5078 0.7548; 0.7518 0.7341 0.0114; 0.7574 0.7376 0.4984", "O": "0.1376 0.1421 0.1275; 0.1170 0.1601 0.3743; 0.1235 0.1403 0.6260; 0.1258 0.1585 0.8668; 0.0587 0.4102 0.1657; 0.2028 0.4123 0.4666; 0.0687 0.4107 0.6865; 0.1895 0.4188 0.9371; 0.1145 0.6843 0.1130; 0.1130 0.6634 0.3959; 0.1308 0.6378 0.6303; 0.1169 0.6503 0.8703; 0.0654 0.9230 0.2488; 0.2040 0.9486 0.4496; 0.0888 0.8893 0.6595; 0.2048 0.9041 0.9151; 0.3914 0.0860 0.1159; 0.3759 0.1389 0.3755; 0.3833 0.1098 0.6227; 0.3719 0.1068 0.8731; 0.3259 0.3122 0.1744; 0.3263 0.3437 0.6783; 0.4379 0.3365 0.9353; 0.4085 0.6338 0.1178; 0.3664 0.6279 0.6273; 0.3706 0.6043 0.8749; 0.3166 0.8471 0.1821; 0.4235 0.8322 0.4269; 0.3348 0.8604 0.6902; 0.4493 0.8389 0.9265; 0.6357 0.1450 0.1127; 0.6157 0.1425 0.3652; 0.6332 0.1479 0.6142; 0.6188 0.1418 0.8671; 0.5576 0.4123 0.1906; 0.6977 0.4004 0.4201; 0.5763 0.4072 0.7095; 0.6892 0.4211 0.9418; 0.6365 0.6397 0.1282; 0.6198 0.6566 0.3679; 0.6401 0.6470 0.6345; 0.6165 0.6451 0.8791; 0.5825 0.9102 0.1648; 0.6780 0.9093 0.4222; 0.5762 0.9097 0.6720; 0.7076 0.9113 0.9261; 0.8739 0.1199 0.1289; 0.8689 0.1073 0.3731; 0.8882 0.1019 0.6205; 0.8578 0.1254 0.8632; 0.8162 0.3459 0.1763; 0.9450 0.3420 0.4255; 0.8197 0.3436 0.6719; 0.9296 0.3598 0.9193; 0.8789 0.6076 0.1260; 0.8660 0.6071 0.3766; 0.8842 0.5998 0.6228; 0.8723 0.6432 0.8794; 0.8280 0.8491 0.1701; 0.9231 0.8398 0.4433; 0.8307 0.8454 0.6904"}}, "notes_on_the_results": {"doubts": ["Of two searches for the stress-free polar phase, before any neutral vacancy was added, the less distorted cell was kept, which lay 13% of the way to another phase or variant. The other, at 27%, was 37 meV per formula unit lower in r²SCAN+rVV10.", "The cell that is listed as tetragonal is so only on average. It has distorted with the cell's own period, and only 33% of the Hf and Zr that could have eight bonds keep them. An undistorted tetragonal phase would lie higher.", "In PBEsol, the Pbcn phase relaxed to a structure nearer to the polar phase. It ended 0.31 Å rms from the pure polar phase, with 2 atoms over 0.7 Å from its sites, and 28% of the way to the monoclinic phase.", "In LDA, the Pbcn phase relaxed to a structure nearer to the polar phase. It ended 0.31 Å rms from the pure polar phase, with 3 atoms over 0.7 Å from its sites, and 27% of the way to the monoclinic phase."]}, "run_times": ["one phase's search with PET-MAD, and its r²SCAN+rVV10 relaxations in our DFT code, 15 runs (93 atoms): 1,453 to 4,678 s each on 4 vCPUs (AMD EPYC).", "one phase's search with PET-MAD, and its r²SCAN+rVV10 relaxations in our DFT code, 5 runs (93 atoms): 4,776 to 7,681 s each on 8 vCPUs (AMD EPYC).", "tighter r²SCAN+rVV10 relaxations of the phases in our DFT code, 13 runs (93 atoms): 57 to 146 s each on 8 vCPUs (AMD EPYC, Intel Xeon).", "r²SCAN+rVV10 single points in our DFT code, with a search for lower electronic states and Bader charges (93 atoms): 699 s on 16 vCPUs (AMD EPYC).", "the phases, bands and saddle relaxed again in r²SCAN, in our DFT code, with steps from PET-MAD (93 atoms): 2,816 s on 8 vCPUs (AMD EPYC).", "tighter r²SCAN relaxations of the phases in our DFT code (93 atoms): 1,407 s on 8 vCPUs (Intel Xeon).", "r²SCAN single points in our DFT code, with a search for lower electronic states (93 atoms): 733 s on 16 vCPUs (Intel Xeon).", "the phases, bands and saddle relaxed again in PBEsol, in our DFT code, with steps from PET-MAD (93 atoms): 3,325 s on 8 vCPUs (AMD EPYC).", "tighter PBEsol relaxations of the phases in our DFT code (93 atoms): 155 s on 8 vCPUs (AMD EPYC).", "PBEsol single points in our DFT code, with a search for lower electronic states (93 atoms): 136 s on 16 vCPUs (AMD EPYC).", "the phases, bands and saddle relaxed again in LDA, in our DFT code, with steps from PET-MAD (93 atoms): 3,458 s on 8 vCPUs (AMD EPYC).", "tighter LDA relaxations of the phases in our DFT code (93 atoms): 198 s on 8 vCPUs (Intel Xeon).", "LDA single points in our DFT code, with a search for lower electronic states (93 atoms): 114 s on 16 vCPUs (AMD EPYC).", "HSE06 single points in our DFT code, with a search for lower electronic states (93 atoms): 76 s on one H200.", "r²SCAN+rVV10 single points in our DFT code, with a search for lower electronic states, 2 runs (93 atoms): 224 to 229 s each on 8 vCPUs (AMD EPYC).", "r²SCAN+rVV10 single points in our DFT code, with a search for lower electronic states (93 atoms): 178 s on 16 vCPUs (AMD EPYC).", "HSE06 single points in our DFT code, with a search for lower electronic states, 2 runs (93 atoms): 15 to 81 s each on one H100."]}